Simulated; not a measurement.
{"formula": "Co2RhIr", "space_group": "P4mm", "property": "magnetic ground state among collinear orders", "method": {"name": "r²SCAN", "program": "dft", "known_error": "On metals of V to Ni other than oxides and halides in our tests, it told rightly whether a magnet has a net moment or is an antiferromagnet in 82 of 96, made strong magnets' net moments 14% too large on average, and gave moments to 13 of 22 that have no magnetic order. Its competing phases and elements may have used any of our builds. Put on one zero, their energies agreed within 0.13 meV per atom in nine of ten, but about one magnetic run in fifty ended in another state."}, "notes": ["The moments are spins alone, and a site's is that within a sphere whose radius is about 0.4 of its atom's shortest bond.", "A label such as Co1 counts that element's sites, in the structure's order.", "The values with spin–orbit coupling rest on a further run, with no atom moved and the spins started along c. All the others leave it out.", "r²SCAN puts the magnetic metals Cr, Fe and Co too low in energy beside many of their compounds, so one that has been made can seem unstable, most of all where that element is among its competing phases.", "Plain r²SCAN's moments in the antiferromagnetic metals that we tested were about right where the measured ones are large, but 1 to 2 μB too high where those are about 2 μB or less. Plain r²SCAN also gives moments, small or large, to many metals that have no magnetic order."], "caution": "Some of these results are doubtful; see the notes after them.", "values": {"magnetic_order": "antiferromagnetic", "kind_of_order_is_decided_in_this_method": true, "net_moment_μB_per_formula_unit": 0.0, "site_moments_μB": {"Co1": [2.06, -2.06], "Co2": [2.11, -2.11], "Rh": [0.47, -0.47], "Ir": [0.4, -0.4]}, "with_spin_orbit": {"sizes_of_spin_moments_μB": {"Co": 2.07, "Rh": 0.46, "Ir": 0.35}}, "without_it_on_the_same_k_points": {"sizes_of_spin_moments_μB": {"Co": 2.08, "Rh": 0.47, "Ir": 0.37}}, "list_of_orders": [{"order": "the ground state's order (spins opposed in none of the Co1–Co2 pairs at 2.45 Å, none of the Co1–Co1 pairs at 2.66 Å, all of the Co1–Co2 pairs at 5.84 Å and none at 5.85 Å)", "energy_meV_per_magnetic_atom": -16.3}, {"order": "parallel spins", "energy_meV_per_magnetic_atom": 0}, {"order": "spins opposed in half of the Co1–Co2 pairs at 2.45 Å, none of the Co1–Co1 pairs at 2.66 Å, half of the Co1–Co2 pairs at 5.84 Å and half at 5.85 Å", "energy_meV_per_magnetic_atom": 132}, {"order": "spins opposed in all of the Co1–Co2 pairs at 2.45 Å, none of the Co1–Co1 pairs at 2.66 Å, all of the Co1–Co2 pairs at 5.84 Å and all at 5.85 Å", "energy_meV_per_magnetic_atom": 244}]}, "structure": {"cell": {"a": 2.7, "c": 6.9}, "sites": [["Co", "1a", 0, 0, 0], ["Co", "1b", 0.5, 0.5, 0.2138], ["Rh", "1a", 0, 0, 0.4684], ["Ir", "1b", 0.5, 0.5, 0.7446]], "relaxed_in": "r²SCAN", "starting_structure": "a calculated one from the Alexandria database"}, "ground_state": {"method": "r²SCAN", "program": "dft", "energy_above_hull_meV_per_atom": 66}, "notes_on_the_results": {"notes": ["By their coarse meshes of k-points, the list's energies can be several meV off.", "Another structure of this formula, one built by analogy with a form of Mn₂RhIr, in space group Fm-3m, lies 11 meV per atom below the crystal.", "Spins are parallel out to 5.40 Å, and opposed in all of the Co1–Co2 pairs at 5.75 Å and in none at 5.91 Å. The spins form (001) layers 1.5 to 5.4 Å apart, two up and two down.", "This is the lowest state found from 13 collinear starts. The list's distances and energies, per Co, are from rougher runs with fewer k-points, on the structure relaxed from parallel spins. With the two compared states relaxed and with the full k-points, this state lies 21 meV per Co below parallel spins. The list leaves out further states, from +178 up."]}}